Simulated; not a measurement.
{"property": "adsorption energy", "adsorbate": "CoCp2", "adsorbate_name": "bis(cyclopentadienyl)cobalt", "adsorbate_formula": "C10H10Co", "surface": "bare Co(0001)", "series": ["Adsorption of compounds of Co on bare Co(0001), changing the ligands", "Adsorption of the compounds MCp2 on bare Co(0001), changing the central atom M", "Adsorption of CoCp2 on the close-packed faces of bare metals, changing the metal", "Adsorption of CoCp2 on the metals, nitrides and oxides that meet in selective deposition, changing the surface"], "definition": "The energy of the slab with one adsorbate, less those of the relaxed clean slab and the free adsorbate, so that a negative one means binding. It has no zero-point, thermal or spin–orbit term.", "method": "Plane-wave PAW DFT, with a dipole correction and Gaussian smearing of 0.2 eV, extrapolated to none. r²SCAN+rVV10 relaxed the slabs at a cutoff of 570 eV with a shifted 2×2 mesh, and their energies are single points with a shifted 3×3 mesh. rev-vdW-DF2 and vdW-DF2 each relaxed the lowest structure and its references again, with no search of its own (so a looser form may be lower in it) and with the slab scaled to its own lattice, at 510 eV (570 for vdW-DF2). The free adsorbate is in a box, at Γ with 0.01 eV of smearing, relaxed from a conformer that the learned potential OrbMol chose. The DFT code's cutoffs are the middle of a smooth edge, and its single points have its search for lower electronic states. Its runs with the adsorbate are spin-polarised, with a free moment.", "slab": "The slab was cut from the bulk crystal, with 4 atomic layers. The lowest 2 are held at the bulk's places. Its cell has 64 Co, and one adsorbate on one side, which is 1.19 per nm².", "search": "The learned potential PET-MAD with D3, the learned potential PET-OMat with D3 and another learned potential proposed poses from 320 starts and 96 further moves. DFT took a few steps in 16 trials, and went on to relax 7. The search was for the whole molecule, and didn't look for its reactions, whose products may lie much lower. A further search with PET-MAD, from 80 more starts, let the molecule's ligands slip on its metal, and DFT's trials include its best whole poses. Starts were put in contact, so a barrier may lie between the gas and a structure here.", "known_errors": "Against 16 measured energies of NH₃ and small organic molecules on Cu, Ag, Au and Pt, r²SCAN+rVV10 failed our check. It missed them by 0.22 eV on average (31% of their mean), always binding too strongly, and changes between like cases by 0.22 eV (42%). The other methods' errors in the energies were 11% in rev-vdW-DF2, 34% in vdW-DF2 and 55% in RPBE (4 cases). None of those adsorbates had Co. Against the RPA on its own structures, on Cu, Ru, Mo and TiN, r²SCAN+rVV10 bound molecules more strongly by 0.42 eV on average (44%, in 38 cases), and atoms and radicals by 0.45 eV (12%, in 17). rev-vdW-DF2 did so by 21% and 13%. In 70 random cases, two searches that were at least as thorough as this one differed by over 0.05 eV in five (by up to 1.2 eV, or about 50%), and in a sixth only one of them found a minimum with the molecule whole. So a lower structure is missed in a few per cent or more. In 25 cases, 1.3 to 2 times the area moved the energy by 0.02 eV on average (1%), and 0.19 at most. On ten metallic faces two more held layers moved CO's and O's energies by 0.06 eV on average (2%), and by 0.13 at most.", "notes": ["A ligand has slipped or loosened, so that 2 of the molecule's 10 Co–C bonds are still near a normal length."], "doubts": ["Some of these results are doubtful; see the notes after them."], "adsorption_energy_eV": {"r²SCAN+rVV10": -1.93, "rev-vdW-DF2": -1.7, "vdW-DF2": -0.47}, "agreement": "The 3 functionals agree on the sign. They span 1.46 eV, or 76% of r²SCAN+rVV10's value.", "lower_product_from_another_start": {"about": "So in r²SCAN+rVV10 the whole adsorbate is at best metastable. The barrier to this wasn't calculated and may be high, and other products may lie lower.", "binding": "It is split into C10H8Co (bonded to the surface's Co) and 2 × H (bonded to the surface's Co). Within the adsorbate 2 C–H bonds opened.", "energy_from_the_same_zero_eV": {"r²SCAN+rVV10": -2.36, "rev-vdW-DF2": -2.2, "vdW-DF2": -0.51}}, "in_r²SCAN+rVV10": {"geometry": {"about": "A bond here is a distance within 0.4 Å of the sum of two covalent radii, or 0.3 Å with H.", "binding": "Its Co is bonded to 4 Co of the surface; 1 of its C is bonded to 2 Co of the surface; 1 of its C is bonded to 3 Co of the surface; 4 of its C are each bonded to 1 Co of the surface; 1 of its H is bonded to 1 Co of the surface. Within the adsorbate 6 Co–C bonds opened.", "bonds_to_the_surface": {"adsorbate Co (which had bonds to 10 C) to surface Co": {"ang": [2.26, 2.3, 2.6, 2.66], "bond_index_ICOBI": [0.48, 0.45, 0.26, 0.23]}, "adsorbate C (which had bonds to 2 C, 1 H and 1 Co) to surface Co": {"ang": [2.21, 2.22, 2.26, 2.29, 2.29, 2.31, 2.33, 2.37, 2.4], "bond_index_ICOBI": [0.18, 0.18, 0.21, 0.2, 0.15, 0.14, 0.15, 0.15, 0.11]}, "adsorbate H (which had bonds to 1 C) to surface Co": {"ang": [1.85], "bond_index_ICOBI": [0.05]}}, "height_of_its_lowest_Co_over_the_outermost_Co_ang": 1.79, "its_most_changed_bonds_free_and_adsorbed_ang": {"Co–C": [[2.066, 3.36], [2.123, 3.303], [2.123, 3.292], [2.065, 3.154]], "C–C": [[1.414, 1.454], [1.442, 1.404], [1.414, 1.451], [1.424, 1.399]], "C–H": [[1.078, 1.114], [1.079, 1.114], [1.078, 1.082], [1.079, 1.082]]}, "largest_move_in_the_slab_but_for_H_ang": {"Co": 0.23}, "shortest_distance_to_its_periodic_images_ang": 1.97}, "parts_of_the_energy_eV": {"straining_the_slab": 0.51, "straining_the_adsorbate": 4.42, "between_its_periodic_images_without_the_slab": 0.01, "joining_the_two_in_those_shapes": -6.87}, "rVV10's_term_within_the_whole_eV": -1.06, "bader_charges_e": {"net_on_the_adsorbate's_atoms": -0.69, "at_its_closest_bonds_before_and_after": {"adsorbate Co (which had bonds to 10 C)": [0.79, 0.45], "adsorbate H (which had bonds to 1 C)": [0.04, 0.02], "adsorbate C (which had bonds to 2 C, 1 H and 1 Co)": [-0.1, -0.24], "surface Co": [-0.02, -0.07]}}, "dipole_of_the_free_adsorbate_debye": 0.04, "work_function_clean_and_covered_eV": [5.11, 3.65], "d_band_centre_of_the_clean_site_from_the_fermi_level_eV": {"Co": -1.68}, "moments_muB": {"free_adsorbate": 1.0, "clean_slab": 114.54, "slab_with_the_adsorbate": 117.01, "of_which_on_the_adsorbate_by_hirshfeld": 1.93, "sum_of_the_slab's_atoms'_sizes_clean_and_covered": [114.6, 115.1]}, "other_relaxed_structures": [{"binding": "1 of its C is bonded to 3 Co of the surface; 2 of its C are each bonded to 1 Co of the surface.", "closest_bonds": ["adsorbate C (which had bonds to 2 C, 1 H and 1 Co) to surface Co, 2.22 Å", "adsorbate C (which had bonds to 2 C, 1 H and 1 Co) to surface Co, 2.27 Å"], "energy_from_the_same_zero_eV": -1.31}], "structure": {"about": "In Å, from the slab's nearest atom, with z along the outward normal.", "cell_ang": [[9.853, 0.0, 0.0], [-4.927, 8.533, 0.0], [0.0, 0.0, 27.0]], "adsorbate": ["Co 3.07 -3.09 1.80", "C 3.88 -6.22 2.44", "C 3.32 -5.22 3.23", "C 4.19 -4.10 3.28", "C 5.31 -4.39 2.43", "C 5.14 -5.73 1.89", "H 3.52 -7.24 2.41", "H 2.39 -5.32 3.77", "H 4.19 -3.34 4.04", "H 6.26 -3.89 2.50", "H 6.05 -6.37 1.88", "C 0.69 -1.94 2.44", "C 1.78 -2.25 3.31", "C 2.69 -1.16 3.28", "C 2.16 -0.14 2.47", "C 0.91 -0.61 1.92", "H -0.27 -2.44 2.46", "H 1.78 -3.06 4.02", "H 3.60 -1.08 3.86", "H 2.55 0.87 2.45", "H 0.02 0.06 1.85"], "nearest_atoms_of_the_slab": ["Co 0.00 0.00 0.00", "Co 6.14 -6.33 0.00", "Co 4.90 -4.19 0.22", "Co 3.77 -2.07 -0.09", "Co 1.23 -2.14 0.22", "Co 2.39 -4.26 -0.06", "Co 3.66 -6.36 0.12", "Co 2.47 0.00 0.13", "Co -1.28 -2.12 -0.04", "Co 7.39 -4.22 -0.05", "Co 2.45 -8.50 -0.04", "Co 3.67 2.17 -0.04", "Co -0.03 -4.25 -0.03", "Co 6.16 -2.08 -0.03", "Co 1.20 -6.38 -0.02", "Co 4.91 0.05 -0.03", "Co 4.89 -5.63 -1.88", "Co 3.68 -3.54 -1.94"]}}, "as_the_other_functionals_relaxed_it": {"rev-vdW-DF2": {"lattice_longer_by_percent": 0.4, "binding": "Its Co is bonded to 4 Co of the surface; 4 of its C are each bonded to 1 Co of the surface; 2 of its C are each bonded to 3 Co of the surface. Within the adsorbate 6 Co–C bonds opened.", "bond_from_its_Co_to_Co_ang": 2.25}, "vdW-DF2": {"lattice_longer_by_percent": 3.6, "binding": "Its Co is bonded to 4 Co of the surface. Within the adsorbate 8 Co–C bonds opened.", "bond_from_its_Co_to_Co_ang": 2.31}}, "orbital_levels_from_the_vacuum_eV": {"about": "An empty level within 1.2 eV of the vacuum is left out.", "r²SCAN+rVV10": {"free_adsorbate": {"highest_filled": -3.04, "lowest_empty": -2.17}}}, "notes_on_the_results": {"doubts": ["It counts as whole, but has 7 Co–C bonds stretched by over 18%, and so has gone part of the way to a reaction."]}, "runs_below": "They are those on the slab with its adsorbate, and any that ran out of memory. The references' had like inputs, and are left out with their warnings. The first steps were stopped after six on purpose, which the DFT code can call a failure.", "run_times": ["relaxations with a learned potential, and not DFT (85 atoms): 25 s on one shared H100.", "search for poses with the learned potential PET-MAD-S 1.6.0 and D3, 2 runs (85 atoms): 782 to 1,261 s each on 16 vCPUs (AMD EPYC, Intel Xeon).", "search for poses with the learned potential PET-OMat-S 1.0.0 and D3 (85 atoms): 599 s on 16 vCPUs (Intel Xeon).", "r²SCAN+rVV10 first steps from several poses in the DFT code, 5 runs (85 atoms): 604 to 2,268 s each on 8 vCPUs (AMD EPYC).", "r²SCAN+rVV10 relaxation, 7 runs (85 atoms): 907 to 3,677 s each on 8 vCPUs (AMD EPYC, Intel Xeon).", "r²SCAN+rVV10 single point, 3 runs (85 atoms): 299 to 1,617 s each on 16 vCPUs (AMD EPYC, Intel Xeon).", "rev-vdW-DF2 relaxation, 2 runs (85 atoms): 187 to 417 s each on 8 vCPUs (AMD EPYC).", "rev-vdW-DF2 single point, 2 runs (85 atoms): 218 to 227 s each on 16 vCPUs (AMD EPYC, Intel Xeon).", "vdW-DF2 relaxation, 2 runs (85 atoms): 556 to 2,658 s each on 8 vCPUs (AMD EPYC, Intel Xeon).", "vdW-DF2 single point, 2 runs (85 atoms): 260 to 313 s each on 16 vCPUs (AMD EPYC, Intel Xeon)."]}